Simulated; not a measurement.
{"formula": "P2Se5", "space_group": "P2_1/c", "property": "the band gap in LAK, TASK, mTASK or HLE17, semilocal stand-ins for a hybrid", "method": {"name": "a meta-GGA made for gaps, starting from the crystal as relaxed in r²SCAN+rVV10", "program": "VASP 6.6.1", "settings": {"functional": "TASK"}, "run_in": "TASK", "in_general": "Each meta-GGA is self-consistent on the ground state's structure and magnetic order, without spin–orbit coupling. Against measured gaps, our mean signed errors for s–p semiconductors and for insulators over 4.5 eV were: TASK +0.1 and −0.5 eV, mTASK +0.4 and +0.5, LAK −0.2 and −2.4, HLE17 −0.3 and −1.7, and r²SCAN −0.6 and −2.5. All were low for oxides with empty d shells, and TASK averaged −0.7 in oxides and fluorides. VASP gives the levels, and our own scripts find the band edges. Any check in GPAW calls Libxc through a wrapper of our own for LAK and HLE17, and makes some of its PAW files afresh."}, "values": {"band_gap_in_TASK_in_eV": 1.69, "excess_of_the_least_direct_gap_over_the_band_gap_in_TASK_in_eV": 0}, "structure": {"cell": {"a": 6.954, "b": 20.427, "c": 5.768, "beta": 113.88}, "sites": [["P", "4e", 0.2228, 0.0475, 0.2989], ["P", "4e", 0.2289, 0.1661, 0.7131], ["Se", "4e", 0.0563, 0.692, 0.1417], ["Se", "4e", 0.0667, 0.6058, 0.432], ["Se", "4e", 0.2303, 0.055, 0.693], ["Se", "4e", 0.4906, 0.6916, 0.872], ["Se", "4e", 0.4885, 0.6053, 0.157]], "relaxed_in": "r²SCAN+rVV10", "starting_structure": "a measured one from the Crystallography Open Database"}, "notes_on_the_results": {"notes": ["Band gap in TASK, by VASP, on the structure that r²SCAN+rVV10 gave: 1.69 eV, direct, at a point near k = (0, 0, 0.45). Here k is in the reciprocal axes of the conventional cell.", "Band gap in r²SCAN+rVV10 itself, by our DFT code in the ground state: 1.34 eV, indirect, from a point near k = (0.04, 0.01, −0.45) to a point near k = (0.07, 0.01, 0.4)."]}, "run_times": {"this_calculation": ["VASP, TASK ground state and band-edge search (28 atoms, 16 k-points): 22 min on 16 vCPUs (AMD EPYC)."]}}